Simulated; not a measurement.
{"material": "amorphous Ti₆₀Zr₂₅Al₁₅ oxide", "nominal_atomic_percent": {"Al": 5.13, "O": 65.81, "Ti": 20.51, "Zr": 8.55}, "how_its_cells_were_made": "The learned potential PET-MAD-S 1.6 cooled 6 melts of about 99 atoms (starting temperature 3300 to 3800 K) at 74 to 85 K/ps, with its pressure corrected to DFT's, to 45% of their starting temperature, and then to 300 K in a few ps. VASP, in r²SCAN+rVV10 without spin, then relaxed each glass's atoms and volume at 0 K. Springs kept the hot anions from pairing. So fast a quench leaves more disorder than a real glass has, and the composition may really crystallise or unmix.", "cell": "Number 5 of 6. One cell's values scatter about the glass's.", "atoms_in_the_cell": {"Al": 6, "O": 65, "Ti": 20, "Zr": 8}, "structure": {"method": "A learned potential's quench, last relaxed in r²SCAN+rVV10 by our DFT code.", "cubic_cell_side_angstrom": 10.385, "positions_angstrom": {"Al": [[2.68, 9.26, 7.61], [4.58, 8.42, 1.21], [5.65, 9.77, 7.02], [5.2, 0.3, 3.39], [1.86, 6.82, 5.42], [7.96, 3.32, 8.57]], "O": [[7.83, 2.07, 4.65], [9.28, 2.15, 8.75], [3.81, 6.84, 1.08], [0.08, 2.95, 0.83], [10.03, 0.27, 6.57], [7.12, 0.45, 6.73], [3.44, 6.63, 9.01], [5.88, 5.81, 9.77], [9.96, 2.8, 3.43], [7.69, 3.3, 6.75], [0.93, 5.95, 6.66], [8.14, 8.78, 5.51], [3.58, 0.15, 4.55], [1.87, 9.27, 3.38], [4.35, 8.98, 8.03], [4.81, 1.08, 6.87], [6.0, 5.76, 4.61], [9.49, 5.25, 0.97], [3.19, 9.23, 0.49], [8.87, 5.76, 5.86], [8.58, 5.02, 8.66], [4.7, 1.16, 1.88], [2.45, 8.43, 6.03], [2.47, 2.34, 2.08], [7.69, 3.67, 0.26], [0.38, 7.74, 4.76], [3.99, 4.25, 8.78], [6.83, 6.14, 1.67], [1.39, 4.85, 3.27], [1.63, 8.69, 8.88], [9.51, 7.89, 7.44], [8.31, 7.32, 9.89], [1.55, 1.65, 4.83], [8.96, 9.94, 9.0], [0.8, 0.07, 1.28], [2.75, 2.84, 7.11], [1.24, 1.11, 9.46], [5.22, 1.83, 4.43], [6.27, 2.65, 8.85], [8.89, 9.52, 1.11], [8.24, 4.6, 3.32], [3.93, 1.38, 9.51], [2.3, 4.9, 0.63], [2.94, 6.96, 3.94], [6.2, 3.24, 2.55], [0.1, 3.33, 6.26], [6.79, 8.73, 8.07], [3.25, 3.28, 4.3], [6.93, 0.01, 3.28], [5.87, 8.33, 0.05], [1.05, 3.73, 8.8], [2.19, 0.4, 6.88], [3.3, 5.73, 6.16], [4.78, 8.96, 2.84], [4.63, 3.42, 0.67], [8.89, 7.56, 3.02], [5.18, 8.85, 5.53], [5.16, 3.47, 6.4], [1.29, 7.26, 1.46], [6.81, 0.36, 10.31], [4.27, 4.92, 2.58], [9.86, 10.22, 3.78], [0.83, 6.18, 9.21], [8.34, 1.73, 1.62], [5.81, 6.34, 7.32]], "Ti": [[9.72, 6.22, 7.66], [6.41, 5.07, 2.97], [7.68, 9.13, 10.13], [5.08, 5.3, 6.1], [3.8, 8.67, 4.44], [2.15, 7.54, 10.1], [8.41, 0.89, 3.34], [4.31, 5.12, 0.09], [6.47, 2.04, 5.98], [0.63, 4.58, 0.0], [9.0, 3.61, 1.81], [4.47, 2.5, 8.27], [2.56, 5.96, 2.43], [8.63, 9.61, 7.1], [7.76, 5.76, 0.04], [1.46, 2.96, 3.47], [3.44, 1.83, 5.56], [4.32, 2.99, 2.72], [5.48, 7.53, 8.69], [8.95, 7.37, 4.79]], "Zr": [[9.75, 0.89, 0.04], [2.6, 0.77, 0.61], [6.28, 2.11, 0.58], [0.76, 1.92, 7.58], [8.97, 3.79, 5.19], [2.32, 5.08, 7.92], [1.15, 10.03, 5.06], [0.08, 8.71, 2.38]]}}, "density": {"method": "The volume that VASP's r²SCAN+rVV10 gave after the learned potential's quench.", "known_error": "It was 4% from the measured density (root mean square) in 45 oxide glasses and dense films.", "g_per_cm3": 4.28}, "thermal_conductivity": {"method": "Calculated by the harmonic theory of Allen and Feldman, in r²SCAN+rVV10 without spin, by our plane-wave PAW DFT code. That relaxed the cell's atoms again at its volume, to 0.003 eV/Å, and found its force constants by perturbation theory, at 500 eV and Γ. They were interpolated to 4×4×4 wavevectors, with the long-ranged forces of the Born charges. A mode's diffusivity sums its couplings to the others by the heat flux, and we gave that sum's delta function a Gaussian's standard deviation of 1.3 meV, which is four spacings of the lower half of the modes. The modes have Bose–Einstein statistics, and the structure is frozen at every temperature. Anharmonicity, the long free paths of sound waves, any electrons' heat and a film's interfaces are left out.", "known_error": "It usually reads low, and it failed its check on films. For about 55 bulk oxide glasses at room temperature, it gave a median 0.8 of the measured value, and 0.65 to 1.1 for eight in ten. About a quarter of those were measured as diffusivities, which we multiplied by our own heat capacities. For 19 oxide and nitride films the median was 0.8 too, but that range was 0.5 to 1.6, and it predicted the changes between one laboratory's films no better than assuming none. In–Zn and In–Ga–Zn oxides read 0.45 to 0.75, and no oxide of Hf or Zr could be checked. Other temperatures are nearly unchecked, and the cold values can be much lower still, as Si₃N₄'s was at 100 K.", "cautions": ["Some of these results are doubtful; see the notes after them."], "at_300_k_w_per_m_k": 1.14, "along_x_y_and_z_at_300_k_w_per_m_k": [1.05, 1.19, 1.17], "by_temperature_w_per_m_k": {"100 K": 0.488, "150 K": 0.727, "200 K": 0.908, "250 K": 1.04, "300 K": 1.14, "400 K": 1.26, "500 K": 1.33, "600 K": 1.38}, "notes_on_the_results": {"cautions": ["In this cell, some interpolated modes away from Γ are imaginary, and are left out."]}}, "dielectric_response": {"method": "Perturbation theory in r²SCAN+rVV10 by our DFT code, on a shifted 2×2×2 mesh, with the ions' part from the harmonic modes at Γ. One soft mode can dominate that part in a cell.", "known_error": "These weren't themselves checked against measurements. In 356 oxide cells both constants were a median 2% above those of a method in VASP, whose static constant erred by about 25% against measured oxides. That one was 1.6 to 1.8 times too high for five of nine films with much La or Zr, and only 0.4 to 0.6 of the four highest measured constants, those of Nb₂O₅, SrTa₂O₆, LaLuO₃ and a bismuth borate.", "electronic_dielectric_constant": 4.96, "static_dielectric_constant": 24.4, "mean_born_charges_e": {"Al": 3.22, "O": -2.49, "Ti": 4.98, "Zr": 5.32}}, "run_times": ["r²SCAN+rVV10 relaxation, perturbation theory with a field and Allen–Feldman sums in our DFT code (99 atoms): 465 s on 16 vCPUs (AMD EPYC)."]}